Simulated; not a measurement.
{"formula": "Y2CoIr3", "space_group": "R-3m", "property": "magnetic moments under pressure", "method": {"name": "r²SCAN, from cells of slightly less and more volume with the shape and atoms relaxed, at 0 K", "program": "dft", "known_error": "In our tests of r²SCAN on three strongly magnetic metals, the net moment's fall with pressure was within 12% of the measured one in two of them, but three times too small in YFe₂, and in 29 crystals whose d ln m/d ln V was 1 or more, another meta-GGA found no magnetic order in half, and typically differed by a factor of two in the rest."}, "notes": ["The values leave out spin–orbit coupling.", "The remaining notes are on the crystal's structure and ground state.", "r²SCAN can give a metal moments that are too large, or that the real one lacks, and can choose the wrong order."], "caution": "The crystal's structure or ground state is in some doubt; see the notes after the results.", "structure": {"cell": {"a": 5.405, "c": 12.28}, "sites": [["Y", "6c", 0, 0, 0.3733], ["Co", "3a", 0, 0, 0], ["Ir", "9d", 0.5, 0, 0.5]], "relaxed_in": "r²SCAN", "starting_structure": "a guess, made by putting other elements into another crystal's structure, and relaxing or resizing it with learned potentials"}, "values": {"log_moment_slope_with_log_volume": 1.18, "hydrostatic_bulk_modulus_GPa": 182}, "ground_state": {"method": "r²SCAN", "program": "dft", "energy_above_hull_meV_per_atom": 0, "magnetic_order": "antiferromagnetic"}, "notes_on_the_results": {"notes": ["With 2% less and more volume (steps of 0.02 in ln V), and the shape and atoms relaxed, in the same magnetic order, the pressure changes by +3.80 and −3.48 GPa, which is a bulk modulus of 182 GPa. Each 1% of volume changes a by 0.33% and c by 0.34%.", "The integral of the spin density's size, which is 0.40 μB per atom, changes by −2.43% when squeezed and by +2.28% when stretched, so d ln m/d ln V is 1.18.", "The remaining notes are on the crystal's structure and ground state.", "In its magnetic order, a distortion strains the crystal by up to 0.3%, which is averaged out in the structure that is given."]}, "run_times": {"this_property": ["r²SCAN relaxation in a fixed cell, 7 runs (12 atoms, 500 k-points, spin-polarised): from 43 s (1 step) to 77 s (3 steps) on 16 vCPUs (AMD EPYC), summing to 7.2 min."]}}